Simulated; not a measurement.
{"film": "amorphous Ga–Zn oxide (Ga:Zn = 1:5)", "defect": "one H in an oxygen vacancy", "method": "Plane-wave PAW DFT in VASP 6.6.1, with the potentials In_d, Ga_d_GW, Zn, O and H, at 450 eV, in a periodic amorphous cell of about 72 metal atoms, made self-consistent at the one k-point (¼, ¼, ¼). Each run begins with a rough one in PBEsol, which in a charged cell gives a BRMIX warning, as it starts from neutral atoms. Every run is a single point at a structure that r²SCAN relaxed in our DFT code, in a cell that a learned potential had quenched. A defect's structure is a minimum from a search about one site. It needn't be the lowest there, nor its charge the stable one. The cell has one defect for about 100 O, and a uniform background cancels any charge. Its O are matched to the perfect film's by the least movement, which also names any vacant site, and a distance from the defect is from the nearest of that site and its H. r²SCAN and LAK are meta-GGAs, and HSE06 is a screened hybrid. A hyperfine coupling, as ESR or ENDOR sees it, is between the cell's one unpaired electron and a nucleus, with the atoms at rest, scalar relativity and no spin–orbit coupling. It has an isotropic (Fermi contact) part and a dipolar one, and its principal values include both. The core's polarisation is included for O, and left out for the metals. The nuclear g-factors are 5.586 for ¹H, −0.758 for ¹⁷O, 1.231 for ¹¹⁵In, 1.344 for ⁶⁹Ga and 0.350 for ⁶⁷Zn, from PySCF's table. An atom's spin is that within its own sphere, so the atoms' spins add up to less than one, and H's small sphere holds only about 37% of a neutral H atom's. The spread is the share of the atoms over which the spin lies, by the participation ratio of their spins' sizes. The pattern's standard deviation is that in field of all the ESR lines together, resolved splittings included, from the couplings of all the cell's In, Ga and H, taken as those isotopes, over all directions, at a g of 2 and in a much greater field. It isn't one line's width, and where one nucleus gives most of it, ESR may see separate lines. In, Ga and Zn count as bonded to O within 2.65, 2.35 and 2.5 Å, and to H within 2.45, 2.2 and 2.25, and H to O within 1.3.", "film's_making": "The film is modelled by 7 cubic, periodic and stoichiometric cells of 150 atoms, with no surface and no hydrogen of their own. A learned potential cooled each from a melt, at 30 K/ps from 1,900 to 700 K, at no pressure. Most compositions were cooled more slowly, but those like this one then tend to crystallise. 1 more of this film's cells was dropped for beginning to crystallise. r²SCAN relaxed the cells to zero pressure, though a cube keeps a shear stress of about 1 GPa, and aged them: it put a vacancy (neutral, and +2) or a proton at each O, or a hydride beside each metal atom, relaxed, undid that and relaxed again, and kept any form that was over 0.04 eV lower with no O–O or metal–metal bond. A wider search can still find lower ones. A sputtered or ALD film isn't made so, and its structure may differ.", "known_errors": "Such a form is almost never the stable one, and many sites have none. Of about 2,100, 99% lay over the mean of the two neighbouring charges in HSE06, and a neutral H atom by 1.7 to 3.2 eV. In eight small radicals in r²SCAN, each element's largest principal values were on average within 3% of those of PySCF with all electrons. In another, whose spin lies in a p orbital of O, r²SCAN's isotropic part there was 50% too large, and HSE06's 4%. At a Zn with spin in its d shell, the core's term that is left out can exceed the isotropic coupling. In six defects' cells in r²SCAN, four k-points moved the largest isotropic coupling by at most 3%, though in three the gap closed, so a larger cell, which wasn't tried, might not hold the electron so. LAK's and HSE06's values are at r²SCAN's structure, and would differ at their own. No second code has repeated a film.", "lab_check": "Against the largest principal values at ten nuclei, of interstitial Zn in ZnSe, H in CaF₂, muonium in MgO and the radicals ZnH, GaO and InO, HSE06's median miss was 5%, with eight within 30%, which passes our bars of 15% and three quarters. r²SCAN's was 5%, and LAK's 6%. But the only Ga and In among them, in GaO and InO, were 46 and 68% too small in HSE06, 30 and 44% in r²SCAN, and 10 and 12% in LAK. We found no measured coupling of a vacancy, or in a film.", "series": "Hyperfine couplings: single H atoms in oxygen vacancies in amorphous Ga–Zn oxide (Ga:Zn = 1:5)", "cell": {"name": "cell 4, site 130", "atoms_with_no_defect": "Ga12 Zn60 O78", "side_Å": 12.46, "film's_density_g/cm³": 5.27}, "charge": "0", "hydrogen_is": "H on metal", "metals_about_the_vacant_site_in_the_perfect_film": "GaZn3", "atoms_within_4_Å_of_the_defect_or_described_below,_by_their_numbers_in_this_cell,_xyz_in_Å": "the vacant site: -0.39 -2.27 0.54; H 149: 0.00 0.00 0.00; Zn 70: -1.06 -0.38 1.12; Ga 6: -1.38 -3.57 1.16; Ga 8: 1.54 -0.17 -1.01; Zn 18: 0.15 -2.64 -1.43; O 81: 0.19 -3.98 2.04; O 100: 0.24 -0.96 -2.27; Zn 52: 1.94 -3.18 0.96; O 109: 2.47 0.57 0.40; O 106: 1.94 -2.11 -0.67; O 134: -2.94 -0.30 0.55; O 131: -0.66 -4.23 -1.81; O 82: -0.92 -0.36 3.00; O 114: -2.65 -3.30 2.51; Zn 16: 2.05 2.36 0.95; O 73: -0.98 3.11 0.81; O 118: 2.20 0.90 -2.39; O 119: -2.33 -5.08 0.64; O 74: 2.33 -2.62 2.74; Ga 0: -3.42 0.56 -1.03; O 87: 1.82 -5.10 0.12; O 115: -2.46 1.02 -2.48; Zn 17: -3.99 -2.12 1.76; Ga 11: 1.14 -3.73 3.70; Zn 41: 0.04 1.27 3.58; O 126: -0.04 3.01 -2.33; Ga 9: -0.14 3.79 -0.68; O 128: 1.35 2.40 2.79; Zn 12: -1.55 -4.21 -3.54", "about_this_form": ["A wider search in r²SCAN has since found a lower form at this site and charge."], "electrons": "one more than O²⁻, OH⁻, H⁻ and H₂ need", "energy_over_the_mean_of_the_two_neighbouring_charges'_forms_in_HSE06_in_dft,_which_is_positive_if_this_form_is_never_the_stable_one_eV": 1.44, "spin's_spread": {"r²SCAN": 0.039, "LAK": 0.039, "HSE06": 0.034}, "atom_with_the_most_spin_in_its_sphere": {"r²SCAN": "Ga 6", "LAK": "Ga 6", "HSE06": "Ga 6"}, "nuclei,_which_are_any_H_and_the_atoms_with_the_most_spin_or_contact_density": [{"nucleus": "¹H of atom 149", "neighbours_(and_how_many_O_each_metal_has)": "Zn at 1.58 Å (2 O), Ga at 1.85 Å (4 O); nearest O at 2.48 and 2.56 Å", "spin_in_s,_p_and_d": {"r²SCAN": "0.011 0.000 0.000", "LAK": "0.011 0.000 0.000", "HSE06": "0.010 0.000 0.000"}, "isotropic_coupling_MHz": {"r²SCAN": 43.7, "LAK": 43.2, "HSE06": 39.1}, "principal_values_MHz": {"r²SCAN": [41.4, 43.2, 46.4], "LAK": [40.9, 42.8, 45.8], "HSE06": [36.8, 38.3, 42.3]}}, {"nucleus": "⁶⁹Ga of atom 6", "neighbours": "O at 1.85, 1.86 and 1.88 Å; nearest metal Zn at 2.89 Å", "from_the_defect_Å": 1.75, "in_the_perfect_film": "O at 1.83, 1.84, 1.85 and 1.86 Å; nearest metal Zn at 2.84 Å", "moved_from_there_Å": 0.29, "spin_in_s,_p_and_d": {"r²SCAN": "0.112 0.117 0.004", "LAK": "0.116 0.115 0.002", "HSE06": "0.117 0.121 0.007"}, "isotropic_coupling_MHz": {"r²SCAN": 2161, "LAK": 2250, "HSE06": 2228}, "principal_values_MHz": {"r²SCAN": [2087, 2089, 2308], "LAK": [2172, 2173, 2405], "HSE06": [2150, 2153, 2382]}}, {"nucleus": "¹⁷O of atom 81", "neighbours_(and_how_many_O_each_metal_has)": "Ga at 1.85 Å (3 O), Ga at 1.93 Å (5 O), Zn at 2.10 Å (4 O), Zn at 2.20 Å (4 O)", "from_the_defect_Å": 2.34, "in_the_perfect_film": "Ga at 1.83 Å (4 O), Ga at 1.85 Å (4 O), Zn at 2.02 Å (3 O)", "moved_from_there_Å": 0.54, "spin_in_s,_p_and_d": {"r²SCAN": "0.007 0.066 0.000", "LAK": "0.007 0.069 0.000", "HSE06": "0.007 0.064 0.000"}, "isotropic_coupling_MHz": {"r²SCAN": -57.9, "LAK": -61.3, "HSE06": -59.8}, "principal_values_MHz": {"r²SCAN": [-44.5, -44.8, -84.4], "LAK": [-48.5, -48.6, -86.8], "HSE06": [-46.5, -46.9, -86.1]}}, {"nucleus": "¹⁷O of atom 131", "neighbours_(and_how_many_O_each_metal_has)": "Zn at 1.82 Å (3 O), Zn at 1.94 Å (4 O), Zn at 1.94 Å (4 O)", "from_the_defect_Å": 3.07, "in_the_perfect_film": "Zn at 1.84 Å (4 O), Zn at 1.92 Å (4 O), Zn at 1.92 Å (4 O)", "moved_from_there_Å": 0.11, "spin_in_s,_p_and_d": {"r²SCAN": "0.004 0.050 0.000", "LAK": "0.004 0.054 0.000", "HSE06": "0.004 0.045 0.000"}, "isotropic_coupling_MHz": {"r²SCAN": -34.7, "LAK": -37.9, "HSE06": -32.5}, "principal_values_MHz": {"r²SCAN": [-24.7, -24.9, -54.5], "LAK": [-27.8, -28.3, -57.5], "HSE06": [-23.4, -23.5, -50.5]}}, {"nucleus": "⁶⁷Zn of atom 18", "neighbours": "O at 1.82, 1.87 and 2.02 Å; nearest metal Ga at 2.86 Å", "from_the_defect_Å": 2.08, "in_the_perfect_film": "O at 1.84, 1.88, 1.96 and 2.46 Å; nearest metal Ga at 2.85 Å", "moved_from_there_Å": 0.38, "spin_in_s,_p_and_d": {"r²SCAN": "-0.002 0.009 0.014", "LAK": "-0.004 0.008 0.015", "HSE06": "-0.001 0.010 0.012"}, "isotropic_coupling_MHz": {"r²SCAN": -9.1, "LAK": -16.4, "HSE06": -6.1}, "principal_values_MHz": {"r²SCAN": [-3.2, -10.0, -14.0], "LAK": [-10.1, -17.4, -21.7], "HSE06": [-0.3, -7.4, -10.8]}}, {"nucleus": "⁶⁷Zn of atom 70", "neighbours": "O at 1.89 and 1.97 Å; H at 1.58 Å; nearest metal Zn at 3.16 Å", "from_the_defect_Å": 1.58, "in_the_perfect_film": "O at 1.96, 1.97, 2.00 and 2.06 Å; nearest metal Zn at 3.11 Å", "moved_from_there_Å": 0.34, "spin_in_s,_p_and_d": {"r²SCAN": "-0.002 0.011 0.010", "LAK": "-0.004 0.010 0.011", "HSE06": "-0.001 0.012 0.008"}, "isotropic_coupling_MHz": {"r²SCAN": -11.2, "LAK": -17.8, "HSE06": -7.9}, "principal_values_MHz": {"r²SCAN": [-4.8, -13.7, -15.1], "LAK": [-11.1, -20.5, -21.9], "HSE06": [-1.6, -10.6, -11.6]}}, {"nucleus": "⁶⁷Zn of atom 12", "neighbours": "O at 1.94, 1.96, 2.00 and 2.09 Å; nearest metal Ga at 2.86 Å", "from_the_defect_Å": 4.67, "in_the_perfect_film": "O at 1.92, 1.95, 2.00 and 2.08 Å; nearest metal Ga at 2.82 Å", "moved_from_there_Å": 0.07, "spin_in_s,_p_and_d": {"r²SCAN": "0.001 0.001 0.002", "LAK": "0.001 0.001 0.001", "HSE06": "0.001 0.001 0.001"}, "isotropic_coupling_MHz": {"r²SCAN": 5.5, "LAK": 5.1, "HSE06": 4.4}, "principal_values_MHz": {"r²SCAN": [4.9, 5.1, 6.4], "LAK": [4.6, 4.8, 6.0], "HSE06": [4.0, 4.1, 5.1]}}], "ESR_pattern's_standard_deviation_mT": {"whole": {"r²SCAN": 86.4, "LAK": 90.0, "HSE06": 89.1}, "without_the_nucleus_that_adds_most": {"r²SCAN": 1.2, "LAK": 1.1, "HSE06": 1.1}}, "run_times": ["r²SCAN single point with spin, and hyperfine couplings, in VASP (150 atoms): 1,040 s on 16 vCPUs (Intel Xeon).", "LAK single point with spin, and hyperfine couplings, in VASP (150 atoms): 1,317 s on 16 vCPUs (AMD EPYC).", "HSE06 single point with spin, and hyperfine couplings, in VASP (150 atoms): 4,610 s on 32 vCPUs (Intel Xeon)."]}